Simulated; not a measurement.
{"formula": "ZrNb2Pd9", "space_group": "I4/mmm", "property": "plasma frequency and Fermi velocity", "method": {"name": "r²SCAN", "program": "The DFT code and BoltzTraP2 26.3.1", "known_error": "In our tests on 28 metals, its plasma frequencies missed the measured ones by 13% in the median and were mostly too high, most of all in the magnets Fe and FeSn, at 1.7 and 2.6 times the measured."}, "notes": ["BoltzTraP2 interpolated the bands from 119 irreducible k-points. The sums over the Fermi surface are at 300 K, without spin–orbit coupling. The plasma frequency is Drude's, unscreened. All electrons are taken to have one mean free path λ, which isn't calculated. Correlations that make electrons heavier are left out."], "structure": {"cell": {"a": 3.928, "c": 24.176}, "sites": [["Zr", "2a", 0, 0, 0], ["Nb", "4e", 0, 0, 0.3331], ["Pd", "2b", 0, 0, 0.5], ["Pd", "4d", 0, 0.5, 0.25], ["Pd", "4e", 0, 0, 0.1683], ["Pd", "8g", 0, 0.5, 0.0864]], "relaxed_in": "r²SCAN", "starting_structure": "a calculated one from the Materials Project"}, "values": {"plasma_frequency_eV": 4.1, "rms_fermi_velocity_1e5_m_per_s": 5.32, "resistivity_times_mean_free_path_1e-16_ohm_m2": 16.8, "lowest_plasma_frequency_eV": 2.65, "highest_plasma_frequency_eV": 4.65, "resistivity_times_mean_free_path_along_best_axis_1e-16_ohm_m2": 12.8, "resistivity_times_mean_free_path_along_worst_axis_1e-16_ohm_m2": 43.6}, "ground_state": {"method": "r²SCAN", "program": "dft", "energy_above_hull_meV_per_atom": 17, "magnetic_order": "none"}, "notes_on_the_results": {"notes": ["The plasma frequency is 4.65 eV in the ab plane and 2.65 along c, with a root mean square of 4.10. On their own k-mesh, these sums have 0.35 states per eV and atom at the Fermi level.", "The resistivity times λ is 12.8 × 10⁻¹⁶ Ω m² in the ab plane and 43.6 along c, with a harmonic mean of 16.8."]}, "run_times": {"this_property": ["r²SCAN single point with band energies (12 atoms, 256 k-points, bands at 51 k-points): 33 s on 4 vCPUs (AMD EPYC).", "r²SCAN single point with band energies, 2 runs (12 atoms, 256 k-points): 10 s (bands at 119 k-points) and 26 s (bands at 320 k-points) on 16 vCPUs (AMD EPYC).", "BoltzTraP2, band interpolation and Boltzmann transport, 2 runs (12 atoms, 10 bands): 8 s (51 irreducible k-points) and 8 s (119 irreducible k-points) on 4 vCPUs (AMD EPYC).", "Together these used 13 vCPU-minutes."]}}